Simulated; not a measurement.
{"formula": "PtTi3N2", "space_group": "P6_3/mmc", "property": "plasma frequency and Fermi velocity", "method": {"name": "r²SCAN", "program": "The DFT code and BoltzTraP2 26.3.1", "known_error": "In our tests on 28 metals, its plasma frequencies missed the measured ones by 13% in the median and were mostly too high, most of all in the magnets Fe and FeSn, at 1.7 and 2.6 times the measured."}, "notes": ["BoltzTraP2 interpolated the bands from 2046 irreducible k-points. The sums over the Fermi surface are at 300 K, without spin–orbit coupling. The plasma frequency is Drude's, unscreened. All electrons are taken to have one mean free path λ, which isn't calculated. Correlations that make electrons heavier are left out."], "structure": {"cell": {"a": 2.992, "c": 18.012}, "sites": [["Pt", "2b", 0, 0, 0.25], ["Ti", "2a", 0, 0, 0], ["Ti", "4f", "1/3", "2/3", 0.1314], ["N", "4f", "1/3", "2/3", 0.5696]], "relaxed_in": "r²SCAN", "starting_structure": "a calculated one, made by putting other elements into a structure from the Materials Project or the Crystallography Open Database and relaxing it with the learned potential PET-OMat"}, "values": {"plasma_frequency_eV": 3.92, "rms_fermi_velocity_1e5_m_per_s": 4.11, "resistivity_times_mean_free_path_1e-16_ohm_m2": 14.1, "lowest_plasma_frequency_eV": 3.39, "highest_plasma_frequency_eV": 4.16, "resistivity_times_mean_free_path_along_best_axis_1e-16_ohm_m2": 12.2, "resistivity_times_mean_free_path_along_worst_axis_1e-16_ohm_m2": 20.4}, "ground_state": {"method": "r²SCAN", "program": "dft", "energy_above_hull_meV_per_atom": 52, "magnetic_order": "none"}, "notes_on_the_results": {"notes": ["The plasma frequency is 4.16 eV in the ab plane and 3.39 along c, with a root mean square of 3.92. On their own k-mesh, these sums have 0.41 states per eV and atom at the Fermi level.", "The resistivity times λ is 12.2 × 10⁻¹⁶ Ω m² in the ab plane and 20.4 along c, with a harmonic mean of 14.1."]}, "run_times": {"this_property": ["r²SCAN single point with band energies (12 atoms, 507 k-points, bands at 60 k-points): 16 s on 4 vCPUs (AMD EPYC).", "r²SCAN single point with band energies, 9 runs (12 atoms, 507 k-points): from 9 s (bands at 156 k-points) to 22 s (bands at 1,023 k-points) on 16 vCPUs (AMD EPYC), summing to 2.3 min.", "BoltzTraP2, band interpolation and Boltzmann transport, 5 runs (12 atoms, 8 bands): from 4 s (60 irreducible k-points) to 37 s (2,046 irreducible k-points) on 4 vCPUs (Intel Xeon), summing to 60 s.", "Together these used 42 vCPU-minutes."]}}